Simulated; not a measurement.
{"material": "amorphous SiO₂/largely crystalline HfO₂ with an oxide layer of 50% Be and 50% Ti", "family": "dipole layers between amorphous silica and largely crystalline hafnia", "design": {"dopant": "Ti", "codopant": "Be", "share": 50}, "added_cations_1e14_per_cm2": {"Be": 3.63, "Ti": 3.63}, "method": "Learned potentials made this structure. NEP89 quenched the two films, and PET-MAD relaxed them, and then, with every mass set to 25 u, melted the middle of the stack at 5000 K, held it at 3200 K for 4.5 ps, cooled it to 1400 K in 9 ps and then to 100 K, and relaxed it. r²SCAN at 500 eV (PAW, Γ point, dipole correction) then relaxed it for up to 12 steps, towards 0.12 eV/Å. Atoms tagged 0 stayed where the potentials put them, and those tagged 2 moved as one body. The undoped stacks' and crystalline oxides' values were calculated beforehand in the DFT code, with the same PAW files. A threshold shift is the vacuum step of a blank, which is the same stack with a layer of HfO₂, less this stack's.", "check_against_measurements": "This method missed its check: for six elements, differences between mean shifts were 0.32 V off, where 0.25 was allowed and predicting no change gives 0.44. That supports a large change's direction, and not its size. The other quantities are unchecked. No measured shift was compared for Be. Measured with Ti alone, in other stacks: about +0.25 V for 1 nm of its oxide (Maeng et al., Applied Physics Letters 96, 082905, 2010).", "limits": "There is no silicon channel, gate metal or fixed charge, and the layer was put at the interface by hand. The potentials have no explicit long-range electrostatics. PET-MAD's energies favour large dipoles more than r²SCAN's do, so it probably exaggerates differences between layers. The slab's free faces can set its gap. The melt's height is fixed by an assumed volume for each oxide, which the added thickness mostly repeats.", "note": "This is one small glass. Its step scatters from glass to glass by 0.6 to 1.2 V, depending on the layer, so only the mean of many is a prediction. A state's shares are as the DFT code divides it among the atoms, and another division would give other shares.", "zero_of_the_shifts": "The blank only adds HfO₂ to HfO₂, which should shift nothing, yet its vacuum step lies 0.26 ± 0.05 V from that of the stack with no layer, for an unknown cause. So the zero of these shifts is unsure by about that much, and those from the blank were mostly more negative than the measured ones.", "threshold_shift_of_all_cells_V": {"mean": 0.081, "standard_error": 0.068, "cells": 128, "mean_from_the_stack_with_no_layer": 0.345}, "r2SCAN": {"vacuum_step_hafnia_less_silica_eV": -2.705, "slab_gap_eV": 3.154, "highest_filled_state_shares": {"Si": 0.03, "O": 0.95, "Hf": 0.01, "Ti": 0.0, "Be": 0.01}, "lowest_empty_state_shares": {"Si": 0.0, "O": 0.22, "Hf": 0.06, "Ti": 0.72, "Be": 0.0}, "threshold_shift_V": 0.852, "largest_force_left_eV_per_angstrom": 0.297, "dopants": {"Be": {"effective_coordination_number": 3.22, "oxygen_bond_angstrom": 1.585, "share_of_its_oxygens_on_Si": 0.29, "share_of_its_oxygens_on_Hf": 0.71}, "Ti": {"effective_coordination_number": 4.39, "oxygen_bond_angstrom": 1.88, "share_of_its_oxygens_on_Si": 0.17, "share_of_its_oxygens_on_Hf": 0.67}}, "Si_O_Si_bridges": 44, "oxygens_on_one_Si": 8, "O_O_bonds": 0}, "structure_from_the_learned_potentials": {"cell_angstrom": [10.5, 10.5, 28.0], "elements": "Si Si Si O O O O O Si O O O O O O O O O Si O Si O O O Si O O O O O Si O Si O O Si Si O Si Si Si O O O Si O O O Si O O Si O Si Si O O O O O O O O Si O O O Si Si O Si Si Hf O O Hf Hf O Hf O O O O O O Hf O Hf O Hf Hf O O Hf Hf O O O O Hf O O Hf O O O O Hf Hf Hf O Hf O O O O O Hf O O O O O Hf O Hf Hf O Hf O O O Hf O Hf O O O O O Hf O O O O O O O O Ti Be O Ti O O O O Be Be O O Ti Be Ti", "tags": "10100011001001011011010010101011010110001111011001101101000110010101100012212221222112122222121212221112112111221111212111212122111122222121112111111111111111111111", "positions_angstrom": [[7.411, 10.216, 12.916], [5.356, 6.507, 5.778], [5.601, 1.498, 9.07], [4.18, 5.397, 5.618], [1.628, 4.806, 5.546], [1.114, 8.47, 7.713], [4.959, 2.264, 10.328], [0.698, 1.818, 12.454], [8.049, 5.33, 5.99], [6.78, 2.412, 8.443], [2.423, 2.524, 15.211], [6.089, 2.103, 5.926], [2.906, 4.525, 7.842], [4.519, 9.775, 14.16], [0.042, 10.028, 5.914], [8.37, 3.553, 11.585], [5.501, 4.154, 12.105], [6.75, 5.894, 5.185], [3.074, 5.546, 9.141], [6.145, 10.02, 11.919], [1.043, 8.726, 6.12], [5.394, 8.186, 9.734], [2.514, 9.02, 5.561], [9.442, 9.755, 8.246], [0.456, 1.752, 9.42], [4.476, 9.098, 7.465], [7.136, 0.116, 14.503], [7.927, 3.803, 6.499], [3.19, 0.937, 12.52], [8.487, 1.21, 6.696], [9.573, 4.156, 10.69], [1.911, 1.509, 10.131], [0.017, 8.71, 8.87], [0.072, 4.804, 11.784], [3.513, 2.834, 5.905], [3.153, 10.036, 13.356], [10.02, 0.741, 11.924], [0.571, 7.324, 5.46], [4.574, 1.642, 6.278], [4.758, 7.742, 8.299], [2.204, 1.912, 11.697], [9.899, 0.894, 10.321], [6.285, 0.084, 9.441], [8.108, 8.762, 13.264], [0.358, 5.767, 5.899], [0.011, 3.263, 9.707], [0.969, 9.125, 10.107], [5.62, 6.753, 7.361], [9.351, 6.058, 8.425], [2.029, 5.746, 10.392], [8.846, 5.086, 9.584], [4.083, 9.208, 5.884], [4.344, 4.85, 9.891], [1.322, 5.817, 11.908], [9.804, 0.37, 7.118], [9.739, 7.377, 9.235], [4.896, 7.964, 5.159], [0.142, 5.61, 7.52], [4.504, 1.344, 7.883], [8.515, 0.833, 12.499], [2.98, 3.338, 11.664], [0.369, 1.413, 7.822], [4.37, 0.25, 5.46], [4.46, 3.664, 10.995], [9.456, 5.36, 5.164], [0.612, 7.286, 11.972], [3.315, 7.041, 8.465], [1.113, 8.772, 11.678], [6.415, 9.293, 10.414], [8.207, 6.273, 7.311], [3.06, 4.377, 6.218], [7.349, 2.369, 6.907], [8.199, 5.655, 18.493], [9.786, 5.143, 22.784], [6.29, 7.95, 22.84], [6.087, 7.664, 17.282], [1.04, 9.101, 22.409], [9.788, 10.393, 22.786], [8.037, 3.85, 22.413], [7.235, 2.465, 16.624], [1.038, 7.631, 21.018], [1.037, 5.106, 20.826], [2.787, 5.143, 22.78], [6.273, 6.268, 19.164], [9.995, 1.861, 15.543], [2.788, 1.267, 21.31], [1.881, 10.183, 14.414], [8.04, 9.1, 22.413], [6.285, 2.7, 22.841], [6.287, 1.264, 21.315], [1.038, 3.851, 22.408], [8.036, 2.379, 21.027], [9.235, 3.945, 18.158], [2.789, 6.517, 21.31], [0.985, 4.291, 18.643], [4.546, 10.356, 20.828], [8.19, 7.738, 17.585], [2.789, 7.953, 22.836], [4.544, 5.107, 20.828], [4.538, 3.85, 22.411], [0.75, 2.368, 17.98], [2.996, 3.784, 18.922], [8.377, 9.499, 18.781], [8.039, 7.63, 21.024], [2.632, 9.13, 18.597], [1.235, 0.021, 16.682], [8.037, 5.104, 20.83], [4.345, 5.39, 18.697], [8.296, 9.001, 15.374], [1.356, 7.504, 18.07], [4.541, 7.631, 21.022], [9.786, 1.264, 21.313], [2.644, 6.438, 19.267], [10.42, 8.959, 18.594], [7.634, 6.267, 12.294], [7.068, 5.466, 16.823], [8.037, 10.354, 20.831], [9.179, 2.069, 17.319], [6.288, 5.141, 22.787], [6.51, 7.962, 15.331], [1.871, 7.799, 16.14], [10.063, 6.282, 19.096], [1.036, 10.356, 20.826], [2.88, 6.137, 15.154], [9.791, 7.952, 22.836], [4.495, 10.074, 18.674], [4.542, 9.101, 22.411], [1.036, 2.38, 21.019], [1.136, 0.24, 18.637], [5.194, 2.378, 15.07], [5.383, 3.791, 18.008], [10.158, 8.853, 15.348], [6.29, 6.514, 21.314], [4.539, 2.381, 21.021], [9.787, 6.516, 21.312], [6.289, 10.391, 22.789], [2.79, 10.393, 22.779], [6.328, 8.988, 18.97], [2.786, 2.703, 22.834], [5.236, 9.534, 16.85], [6.0, 0.892, 16.04], [4.347, 6.704, 17.233], [9.788, 2.702, 22.838], [9.551, 0.842, 19.036], [1.42, 5.486, 17.179], [2.627, 8.938, 12.256], [7.786, 8.547, 10.728], [0.092, 9.808, 12.388], [5.865, 1.248, 19.232], [6.219, 4.048, 15.872], [5.082, 8.389, 14.614], [7.135, 4.294, 14.405], [7.202, 4.604, 12.571], [4.225, 4.574, 15.54], [4.154, 7.238, 14.408], [8.046, 10.438, 17.002], [4.327, 1.274, 17.291], [7.983, 7.725, 12.016], [3.837, 3.11, 15.178], [2.933, 1.1, 19.277], [2.077, 5.65, 13.348], [4.429, 2.42, 18.704], [1.176, 9.136, 15.564], [1.214, 1.284, 15.301]]}, "structure_after_r2SCAN": {"cell_angstrom": [10.5, 10.5, 28.0], "elements": "Si Si Si O O O O O Si O O O O O O O O O Si O Si O O O Si O O O O O Si O Si O O Si Si O Si Si Si O O O Si O O O Si O O Si O Si Si O O O O O O O O Si O O O Si Si O Si Si Hf O O Hf Hf O Hf O O O O O O Hf O Hf O Hf Hf O O Hf Hf O O O O Hf O O Hf O O O O Hf Hf Hf O Hf O O O O O Hf O O O O O Hf O Hf Hf O Hf O O O Hf O Hf O O O O O Hf O O O O O O O O Ti Be O Ti O O O O Be Be O O Ti Be Ti", "tags": "10100011001001011011010010101011010110001111011001101101000110010101100012212221222112122222121212221112112111221111212111212122111122222121112111111111111111111111", "positions_angstrom": [[7.377, 10.131, 12.782], [5.356, 6.507, 5.778], [5.603, 1.49, 9.055], [4.18, 5.397, 5.618], [1.628, 4.806, 5.546], [1.114, 8.47, 7.713], [4.946, 2.24, 10.32], [0.59, 1.893, 12.337], [8.049, 5.33, 5.99], [6.78, 2.412, 8.443], [2.129, 2.336, 15.178], [6.089, 2.103, 5.926], [2.906, 4.525, 7.842], [4.423, 9.782, 14.164], [0.042, 10.028, 5.914], [8.333, 3.439, 11.477], [5.469, 4.147, 12.053], [6.75, 5.894, 5.185], [3.045, 5.551, 9.114], [6.08, 9.946, 11.844], [1.043, 8.726, 6.12], [5.322, 8.165, 9.751], [2.514, 9.02, 5.561], [9.442, 9.755, 8.246], [0.448, 1.741, 9.407], [4.476, 9.098, 7.465], [7.038, -0.112, 14.378], [7.927, 3.803, 6.499], [3.036, 0.925, 12.586], [8.487, 1.21, 6.696], [9.536, 4.117, 10.626], [1.899, 1.48, 10.118], [0.017, 8.71, 8.87], [-0.028, 4.811, 11.737], [3.513, 2.834, 5.905], [2.979, 10.026, 13.403], [9.966, 0.765, 11.874], [0.571, 7.324, 5.46], [4.574, 1.642, 6.278], [4.758, 7.742, 8.299], [2.122, 1.911, 11.684], [9.856, 0.889, 10.27], [6.282, 0.066, 9.393], [8.091, 8.664, 13.04], [0.358, 5.767, 5.899], [0.024, 3.263, 9.672], [0.964, 9.138, 10.106], [5.62, 6.753, 7.361], [9.351, 6.058, 8.425], [1.932, 5.734, 10.302], [8.808, 5.064, 9.547], [4.083, 9.208, 5.884], [4.288, 4.851, 9.903], [1.232, 5.81, 11.798], [9.804, 0.37, 7.118], [9.756, 7.365, 9.248], [4.896, 7.964, 5.159], [0.142, 5.61, 7.52], [4.504, 1.344, 7.883], [8.444, 0.785, 12.425], [2.957, 3.303, 11.658], [0.369, 1.413, 7.822], [4.37, 0.25, 5.46], [4.415, 3.636, 10.961], [9.456, 5.36, 5.164], [0.548, 7.287, 11.938], [3.315, 7.041, 8.465], [1.058, 8.775, 11.67], [6.373, 9.262, 10.34], [8.207, 6.273, 7.311], [3.06, 4.377, 6.218], [7.349, 2.369, 6.907], [7.873, 5.006, 18.35], [9.437, 4.479, 22.577], [5.94, 7.286, 22.633], [5.893, 7.026, 17.041], [0.691, 8.437, 22.202], [9.439, 9.729, 22.578], [7.688, 3.187, 22.206], [6.91, 1.92, 16.343], [0.689, 6.967, 20.811], [0.687, 4.443, 20.619], [2.438, 4.48, 22.573], [5.921, 5.606, 18.997], [9.715, 1.296, 15.335], [2.439, 0.604, 21.103], [1.796, 10.043, 14.534], [7.691, 8.436, 22.206], [5.936, 2.037, 22.634], [5.938, 0.6, 21.108], [0.688, 3.187, 22.201], [7.686, 1.716, 20.82], [8.952, 3.292, 17.947], [2.44, 5.853, 21.103], [0.623, 3.741, 18.397], [4.197, 9.693, 20.62], [7.899, 7.032, 17.686], [2.44, 7.29, 22.628], [4.194, 4.444, 20.621], [4.189, 3.187, 22.204], [0.524, 1.718, 17.526], [2.636, 3.182, 18.683], [8.078, 8.87, 18.618], [7.69, 6.966, 20.817], [2.32, 8.515, 18.466], [0.834, -0.643, 16.619], [7.688, 4.44, 20.623], [4.017, 4.786, 18.48], [8.171, 8.694, 15.09], [1.047, 6.938, 17.882], [4.191, 6.968, 20.815], [9.437, 0.601, 21.106], [2.304, 5.802, 19.06], [10.082, 8.333, 18.48], [7.693, 6.147, 12.234], [6.73, 4.96, 16.661], [7.688, 9.691, 20.624], [8.776, 1.427, 17.051], [5.938, 4.477, 22.58], [6.495, 7.614, 15.206], [1.676, 7.347, 16.009], [9.753, 5.579, 18.935], [0.687, 9.692, 20.619], [2.836, 5.926, 14.98], [9.442, 7.289, 22.629], [4.169, 9.441, 18.393], [4.192, 8.437, 22.204], [0.687, 1.716, 20.812], [0.785, -0.366, 18.504], [4.826, 2.02, 14.816], [5.002, 3.172, 17.753], [9.988, 8.264, 15.161], [5.94, 5.851, 21.107], [4.189, 1.718, 20.814], [9.438, 5.852, 21.105], [5.939, 9.727, 22.582], [2.44, 9.73, 22.572], [5.964, 8.398, 18.665], [2.437, 2.039, 22.627], [4.842, 8.873, 16.488], [5.495, 0.421, 15.63], [4.068, 6.167, 17.067], [9.439, 2.039, 22.631], [9.275, 0.313, 18.897], [1.044, 4.954, 17.0], [2.563, 8.912, 12.289], [7.736, 8.478, 10.589], [0.072, 9.85, 12.373], [5.494, 0.62, 19.013], [5.993, 3.55, 15.596], [4.879, 8.331, 14.873], [7.054, 3.89, 14.256], [7.194, 4.486, 12.476], [4.108, 4.27, 15.23], [4.054, 7.179, 14.396], [7.894, 9.88, 16.875], [3.969, 0.656, 17.048], [7.952, 7.606, 11.832], [3.532, 2.864, 14.927], [2.599, 0.493, 19.061], [2.05, 5.568, 13.176], [4.067, 1.807, 18.485], [0.947, 8.726, 15.465], [1.005, 1.06, 15.647]]}, "run_times": ["melt and quench of 2 cells with the learned potential PET-MAD, 64 runs (164 atoms): 2,217 to 6,527 s each on 4 vCPUs (AMD EPYC, Intel Xeon).", "r²SCAN relaxation, 128 runs (164 atoms): 104 to 839 s each on 16 vCPUs (AMD EPYC, Intel Xeon).", "HSE06 single point, 4 runs (164 atoms): 380 to 562 s each on 16 vCPUs (AMD EPYC)."]}